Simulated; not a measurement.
{"formula": "Al3BC3", "space_group": "P6_3/mmc", "property": "orbital make-up of the electronic states", "method": {"name": "r²SCAN, with Löwdin's projections of the states", "program": "our DFT code", "known_error": "In our tests on 61 crystals, our DFT code and VASP agreed within 0.05 eV on a centre and 1 point on a share nine times in ten, but another choice of orbitals often changes a share by 10 to 60% of itself, and typically moves a centre by 0.1 eV, or by 0.3 for an early metal's d and 0.7 for a metal's p."}, "notes": ["Our DFT code projects the states on free atoms' orbitals, made orthogonal by Löwdin's method, and our own script averages over energy, so counts and shares are approximate.", "A shell's centre is the mean energy of the middle 80% of its filled states, over all its element's atoms, and its marks are the means around their 10% and 90% points. Its count includes its share of the bonds, so a formally empty shell has one too.", "Energies are from the valence-band top, and states are counted down to −17 eV. A shell may have gaps between its marks, so its centre is a mean and needn't be a level. Weight in a distant band can pull a mark far out, and the centre too.", "The shares of the highest filled and the lowest empty state are means over any states that are degenerate with them. Those within 0.3 eV can differ, since a flatter band nearby can outweigh that state.", "The rest of the states lies in shells that aren't named, such as most elements' outer s, or in no orbital, as between the atoms.", "The remaining notes are on the crystal's structure and ground state.", "The gap in r²SCAN is typically 20 to 30% too narrow, by our tests."], "caution": "The crystal's structure or ground state is in some doubt; see the notes after the results.", "values": {"filled_shells": {"Al 3p": {"electrons_per_atom": 1.4, "centre_eV": null, "lower_mark_eV": null, "upper_mark_eV": -1.6}, "B 2p": {"electrons_per_atom": 2.1, "centre_eV": null, "lower_mark_eV": null, "upper_mark_eV": -2.2}, "C 2p": {"electrons_per_atom": 3.9, "centre_eV": -3.19, "lower_mark_eV": -6.2, "upper_mark_eV": -1.0}}, "shares_within_0.3_eV_of_the_valence_band_top_percent": {"C 2p": 92, "Al 3p": 4, "the rest": 4}, "shares_within_0.3_eV_of_the_conduction_band_bottom_percent": {"B 2p": 42, "Al 3p": 20, "C 2p": 16, "the rest": 22}, "shares_of_the_highest_filled_state_percent": {"C 2p": 95, "Al 3p": 1, "the rest": 4}, "shares_of_the_lowest_empty_state_percent": {"B 2p": 43, "Al 3p": 21, "C 2p": 13, "the rest": 23}}, "structure": {"cell": {"a": 3.411, "c": 15.781}, "sites": [["Al", "2b", 0, 0, 0.25], ["Al", "4f", "1/3", "2/3", 0.1222], ["B", "2a", 0, 0, 0], ["C", "2c", "1/3", "2/3", 0.25], ["C", "4e", 0, 0, 0.091]], "relaxed_in": "r²SCAN", "starting_structure": "a calculated one from the Materials Project"}, "ground_state": {"method": "r²SCAN", "program": "our DFT code", "energy_above_hull_meV_per_atom": 6, "magnetic_order": "none"}, "notes_on_the_results": {"notes": ["Part of Al 3p lies far down, among the s bands, which pull its lower mark down to −12.6 eV, and can pull its centre too, which comes out at −6.25 eV, so neither is given as a value.", "Part of B 2p lies far down, among the s bands, which pull its lower mark down to −12.2 eV, and can pull its centre too, which comes out at −6.19 eV, so neither is given as a value.", "The remaining notes are on the crystal's structure and ground state.", "The crystal lies 6 meV per atom above another structure of this formula, one from the Materials Project in space group P6_3cm."]}, "run_times": {"this_property": ["Our DFT code, r²SCAN single point with density of states (14 atoms, 243 k-points, 1,444-point k-mesh for the density of states): 8 s on 16 vCPUs (AMD EPYC)."]}}